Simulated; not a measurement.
{"series": "The ions of Zr(MeCp)ₙMe, in the gas", "what_changes": "the number of MeCp ligands, n", "about": "These values are gathered from the members' own records, and the series may have further members that aren't given here. A pair of members is compared in the methods that have both. The methods disagree on it if two put it in opposite orders, each by more than any stated margin, and it's otherwise too close to tell if one is within that margin. Signs are counted likewise. A percentage is null where the mean size is within the margin. Agreement between methods doesn't show that they're right.", "quantities": [{"quantity": "the vertical ionisation energy, in eV", "methods_and_checks": ["Single points in PySCF, in a triple-zeta basis with diffuse functions (quadruple zeta for CCSD(T)), on ωB97X-D3(BJ) structures, with a shared spin–orbit shift and, unless the value is vertical, zero-point energy. A member may never have been made. The check that follows covers only the members that are marked as within it. On 24 measured vertical ionisation energies of transition metals' compounds (d⁰ and d¹⁰ halides and oxides, metallocenes and two carbonyls), ωB97M-V is off by a mean of 0.22 eV (2.3%), which passes the limit of 5% that was set beforehand, as do its trends."], "members": [{"member": "ZrMe", "note": "The methods disagree on the spin of ZrMe: the quartet is lower in PBE0-D3(BJ) and r²SCAN-D4, by up to 0.15 eV. The relaxed ZrMe is taken as the doublet in every method. In the reference determinant of CCSD(T), ZrMe is a mixture of spins (⟨S²⟩ is 1.03, against 0.75 for a pure doublet), which makes CCSD(T) and B2GP-PLYP-D3(BJ) less sure.", "ωB97M-V": 6.22, "PBE0-D3(BJ)": 6.1, "r²SCAN-D4": 6.16, "B2GP-PLYP-D3(BJ)": 6.1, "CCSD(T)": 6.29}, {"member": "Zr(MeCp)Me", "ωB97M-V": 5.7, "PBE0-D3(BJ)": 5.82, "r²SCAN-D4": 5.92, "B2GP-PLYP-D3(BJ)": 5.83, "CCSD(T)": 5.93}, {"member": "Zr(MeCp)2Me", "ωB97M-V": 5.57, "PBE0-D3(BJ)": 5.55, "r²SCAN-D4": 5.6, "B2GP-PLYP-D3(BJ)": 5.52}], "agreement": {"margin": 0.05, "all methods": {"on_each_member's_sign": {"agree": 3, "disagree": 0}, "on_each_pair's_order": {"agree": 3, "disagree": 0}}, "PBE0-D3(BJ) against ωB97M-V": {"on_each_member's_sign": {"agree": 3, "disagree": 0}, "on_each_pair's_order": {"agree": 3, "disagree": 0}, "mean_difference": -0.00667, "mean_absolute_difference_as_percent_of_the_mean_size": 1.5, "mean_absolute_difference_in_changes_between_members_as_percent_of_their_mean_size": 36.9}, "r²SCAN-D4 against ωB97M-V": {"on_each_member's_sign": {"agree": 3, "disagree": 0}, "on_each_pair's_order": {"agree": 3, "disagree": 0}, "mean_difference": 0.0633, "mean_absolute_difference_as_percent_of_the_mean_size": 1.8, "mean_absolute_difference_in_changes_between_members_as_percent_of_their_mean_size": 43.1}, "B2GP-PLYP-D3(BJ) against ωB97M-V": {"on_each_member's_sign": {"agree": 3, "disagree": 0}, "on_each_pair's_order": {"agree": 3, "disagree": 0}, "mean_difference": -0.0133, "mean_absolute_difference_as_percent_of_the_mean_size": 1.7, "mean_absolute_difference_in_changes_between_members_as_percent_of_their_mean_size": 38.5}, "CCSD(T) against ωB97M-V": {"on_each_member's_sign": {"agree": 2, "disagree": 0}, "on_each_pair's_order": {"agree": 1, "disagree": 0}, "mean_difference": 0.15, "mean_absolute_difference_as_percent_of_the_mean_size": 2.5, "mean_absolute_difference_in_changes_between_members_as_percent_of_their_mean_size": 30.8}}}, {"quantity": "the adiabatic ionisation energy, in eV", "methods_and_checks": ["Single points in PySCF, in a triple-zeta basis with diffuse functions (quadruple zeta for CCSD(T)), on ωB97X-D3(BJ) structures, with a shared spin–orbit shift and, unless the value is vertical, zero-point energy. A member may never have been made. Each ion has the lowest form that any start reached. Other isomers weren't searched for, and may lie lower. The check that follows covers only the members that are marked as within it. On 23 measured adiabatic ionisation energies of transition metals' compounds (small oxides, carbonyls, Cp compounds and three monofluorides), ωB97M-V is off by a mean of 0.22 eV (2.9%), which passes the limit of 5% that was set beforehand, as do its trends."], "members": [{"member": "ZrMe", "note": "The methods disagree on the spin of ZrMe: the quartet is lower in PBE0-D3(BJ) and r²SCAN-D4, by up to 0.15 eV. The relaxed ZrMe is taken as the doublet in every method. In the reference determinant of CCSD(T), ZrMe is a mixture of spins (⟨S²⟩ is 1.03, against 0.75 for a pure doublet), which makes CCSD(T) and B2GP-PLYP-D3(BJ) less sure.", "ωB97M-V": 6.2, "PBE0-D3(BJ)": 6.08, "r²SCAN-D4": 6.14, "B2GP-PLYP-D3(BJ)": 6.08, "CCSD(T)": 6.28}, {"member": "Zr(MeCp)Me", "ωB97M-V": 5.6, "PBE0-D3(BJ)": 5.62, "r²SCAN-D4": 5.65, "B2GP-PLYP-D3(BJ)": 5.64, "CCSD(T)": 5.71}, {"member": "Zr(MeCp)2Me", "ωB97M-V": 5.57, "PBE0-D3(BJ)": 5.54, "r²SCAN-D4": 5.6, "B2GP-PLYP-D3(BJ)": 5.52}], "agreement": {"margin": 0.05, "all methods": {"on_each_member's_sign": {"agree": 3, "disagree": 0}, "on_each_pair's_order": {"agree": 2, "disagree": 0, "too_close_to_tell": 1}}, "PBE0-D3(BJ) against ωB97M-V": {"on_each_member's_sign": {"agree": 3, "disagree": 0}, "on_each_pair's_order": {"agree": 2, "disagree": 0, "too_close_to_tell": 1}, "mean_difference": -0.0433, "mean_absolute_difference_as_percent_of_the_mean_size": 1.0, "mean_absolute_difference_in_changes_between_members_as_percent_of_their_mean_size": 22.2}, "r²SCAN-D4 against ωB97M-V": {"on_each_member's_sign": {"agree": 3, "disagree": 0}, "on_each_pair's_order": {"agree": 2, "disagree": 0, "too_close_to_tell": 1}, "mean_difference": 0.00667, "mean_absolute_difference_as_percent_of_the_mean_size": 0.8, "mean_absolute_difference_in_changes_between_members_as_percent_of_their_mean_size": 17.5}, "B2GP-PLYP-D3(BJ) against ωB97M-V": {"on_each_member's_sign": {"agree": 3, "disagree": 0}, "on_each_pair's_order": {"agree": 2, "disagree": 0, "too_close_to_tell": 1}, "mean_difference": -0.0433, "mean_absolute_difference_as_percent_of_the_mean_size": 1.2, "mean_absolute_difference_in_changes_between_members_as_percent_of_their_mean_size": 25.4}, "CCSD(T) against ωB97M-V": {"on_each_member's_sign": {"agree": 2, "disagree": 0}, "on_each_pair's_order": {"agree": 1, "disagree": 0}, "mean_difference": 0.095, "mean_absolute_difference_as_percent_of_the_mean_size": 1.6, "mean_absolute_difference_in_changes_between_members_as_percent_of_their_mean_size": 5.0}}}, {"quantity": "the adiabatic electron affinity, in eV", "methods_and_checks": ["Single points in PySCF, in a triple-zeta basis with diffuse functions (quadruple zeta for CCSD(T)), on ωB97X-D3(BJ) structures, with a shared spin–orbit shift and, unless the value is vertical, zero-point energy. A member may never have been made. Each ion has the lowest form that any start reached. Other isomers weren't searched for, and may lie lower. The check that follows covers only the members that are marked as within it. On 36 measured adiabatic electron affinities of transition metals' compounds (mostly oxides and carbonyls, with only two halides), ωB97M-V is off by a mean of 0.20 eV (9.8%), which passes the limit of 12% that was set beforehand, as do its trends."], "members": [{"member": "ZrMe", "note": "The methods disagree on the spin of ZrMe: the quartet is lower in PBE0-D3(BJ) and r²SCAN-D4, by up to 0.15 eV. The relaxed ZrMe is taken as the doublet in every method. In the reference determinant of CCSD(T), ZrMe is a mixture of spins (⟨S²⟩ is 1.03, against 0.75 for a pure doublet), which makes CCSD(T) and B2GP-PLYP-D3(BJ) less sure. Its own record has more doubts.", "ωB97M-V": 0.62, "PBE0-D3(BJ)": 0.7, "r²SCAN-D4": 0.69, "B2GP-PLYP-D3(BJ)": 0.6, "CCSD(T)": 0.69}, {"member": "Zr(MeCp)Me", "note": "The methods disagree on the spin of Zr(MeCp)Me⁻: the doublet is lower in ωB97M-V, by up to 0.17 eV. The relaxed Zr(MeCp)Me⁻ is taken as the quartet in every method.", "ωB97M-V": 0.34, "PBE0-D3(BJ)": 0.49, "r²SCAN-D4": 0.54, "B2GP-PLYP-D3(BJ)": 0.36, "CCSD(T)": 0.46}, {"member": "Zr(MeCp)2Me", "note": "The triplet of Zr(MeCp)2Me⁻ lies too close to its singlet to be sure of its spin.", "ωB97M-V": 0.19, "PBE0-D3(BJ)": 0.16, "r²SCAN-D4": 0.21, "B2GP-PLYP-D3(BJ)": 0.29}], "agreement": {"margin": 0.05, "all methods": {"on_each_member's_sign": {"agree": 3, "disagree": 0}, "on_each_pair's_order": {"agree": 3, "disagree": 0}}, "PBE0-D3(BJ) against ωB97M-V": {"on_each_member's_sign": {"agree": 3, "disagree": 0}, "on_each_pair's_order": {"agree": 3, "disagree": 0}, "mean_difference": 0.0667, "mean_absolute_difference_as_percent_of_the_mean_size": 22.6, "mean_absolute_difference_in_changes_between_members_as_percent_of_their_mean_size": 41.9}, "r²SCAN-D4 against ωB97M-V": {"on_each_member's_sign": {"agree": 3, "disagree": 0}, "on_each_pair's_order": {"agree": 3, "disagree": 0}, "mean_difference": 0.0967, "mean_absolute_difference_as_percent_of_the_mean_size": 25.2, "mean_absolute_difference_in_changes_between_members_as_percent_of_their_mean_size": 41.9}, "B2GP-PLYP-D3(BJ) against ωB97M-V": {"on_each_member's_sign": {"agree": 3, "disagree": 0}, "on_each_pair's_order": {"agree": 3, "disagree": 0}, "mean_difference": 0.0333, "mean_absolute_difference_as_percent_of_the_mean_size": 12.2, "mean_absolute_difference_in_changes_between_members_as_percent_of_their_mean_size": 27.9}, "CCSD(T) against ωB97M-V": {"on_each_member's_sign": {"agree": 2, "disagree": 0}, "on_each_pair's_order": {"agree": 1, "disagree": 0}, "mean_difference": 0.095, "mean_absolute_difference_as_percent_of_the_mean_size": 19.8, "mean_absolute_difference_in_changes_between_members_as_percent_of_their_mean_size": 17.9}}}, {"quantity": "the peak of the total cross section for ionisation by electrons, in Å²", "methods_and_checks": ["The binary-encounter-Bethe (BEB) model, on PySCF's Hartree–Fock orbitals with its threshold moved to DFT's ionisation energy, or on G₀W₀'s levels from ωB97X-D3(BJ). Both have core potentials beyond Ne. On 1 measured peak cross section of a transition metal's compound, BEB on Hartree–Fock's levels is off by 0.30 Å² (2.0%), but that is too few to judge."], "members": [{"member": "ZrMe", "note": "The methods disagree on the spin of ZrMe: the quartet is lower in PBE0-D3(BJ) and r²SCAN-D4, by up to 0.15 eV. The relaxed ZrMe is taken as the doublet in every method. In the reference determinant of CCSD(T), ZrMe is a mixture of spins (⟨S²⟩ is 1.03, against 0.75 for a pure doublet), which makes CCSD(T) and B2GP-PLYP-D3(BJ) less sure.", "BEB on Hartree–Fock's levels": 9.65, "BEB on G₀W₀'s levels": 11.0}, {"member": "Zr(MeCp)Me", "BEB on Hartree–Fock's levels": 22.3, "BEB on G₀W₀'s levels": 25.3}, {"member": "Zr(MeCp)2Me", "BEB on Hartree–Fock's levels": 35.1, "BEB on G₀W₀'s levels": 40.1}], "agreement": {"BEB on G₀W₀'s levels against BEB on Hartree–Fock's levels": {"on_each_member's_sign": {"agree": 3, "disagree": 0}, "on_each_pair's_order": {"agree": 3, "disagree": 0}, "mean_difference": 3.12, "mean_absolute_difference_as_percent_of_the_mean_size": 13.9, "mean_absolute_difference_in_changes_between_members_as_percent_of_their_mean_size": 14.3}}}, {"quantity": "the mean static electronic polarisability, in Å³", "methods_and_checks": ["ωB97M-V without its VV10 term, in PySCF, with all electrons in x2c-TZVPPall and diffuse functions. The polarisability is the electronic part alone, from the dipole in small static fields. The check that follows covers only the members that are marked as within it. On 16 measured polarisabilities (of hydrides, halides, three metallocenes and OsO4), ωB97M-V is off by a mean of 0.31 Å³ (3.6%), which passes the limit of 6% that was set beforehand, as do its trends."], "members": [{"member": "ZrMe", "note": "It has no value, since the dipole didn't change linearly with the field. The methods disagree on the spin of ZrMe: the quartet is lower in PBE0-D3(BJ) and r²SCAN-D4, by up to 0.15 eV. The relaxed ZrMe is taken as the doublet in every method. In the reference determinant of CCSD(T), ZrMe is a mixture of spins (⟨S²⟩ is 1.03, against 0.75 for a pure doublet), which makes CCSD(T) and B2GP-PLYP-D3(BJ) less sure."}, {"member": "Zr(MeCp)Me", "ωB97M-V": 21.4}, {"member": "Zr(MeCp)2Me", "ωB97M-V": 27.0}]}]}